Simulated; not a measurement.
{"formula": "TiSnSe", "space_group": "P4/nmm", "property": "relaxed structure and formation energy", "method": {"name": "r²SCAN", "program": "dft", "known_error": "On compounds other than oxides and halides in our tests, it missed measured formation enthalpies by 0.06 eV per atom and volumes by 1.6% on average. Its competing phases and elements may have used any of our builds. Put on one zero, their energies agreed within 0.13 meV per atom in nine of ten, but about one magnetic run in fifty ended in another state."}, "notes": ["A learned potential took the relaxation's first steps, and DFT finished it. No distortion of lower symmetry was looked for, except any that an order of spins or orbitals brings, so the crystal may be unstable against one.", "The values with spin–orbit coupling rest on a further run, with no atom moved and the spins started along c. All the others leave it out.", "The hull is built from a list of measured and predicted phases of these elements, in the same method. Most of those were relaxed by a learned potential and then loosely by DFT, which in a few left the potential's cell as it was.", "In our tests the cohesive energies of 22 transition metals missed by 0.4 eV per atom on average, and a compound carries its elements' errors in proportion.", "The states at the Fermi level are averaged over about 0.1 eV.", "Our list of phases has no other structure of this formula, so none was compared."], "caution": "Some of these results are doubtful; see the notes after them.", "structure": {"origin_choice": 2, "cell": {"a": 3.899, "c": 8.027}, "sites": [["Ti", "2c", 0.25, 0.25, 0.2829], ["Sn", "2a", 0.75, 0.25, 0], ["Se", "2c", 0.25, 0.25, 0.6182]], "relaxed_in": "r²SCAN", "before_relaxation": {"source": "a guess, made by putting other elements into a known structure and scaling its cell", "space_group": "P4/nmm", "origin_choice": 2, "cell": {"a": 3.795, "c": 8.161}, "sites": [["Ti", "2c", 0.25, 0.25, 0.2909], ["Sn", "2a", 0.75, 0.25, 0], ["Se", "2c", 0.25, 0.25, 0.6301]]}}, "values": {"formation_energy_eV_per_atom": -0.573, "energy_above_hull_meV_per_atom": 287, "cohesive_energy_eV_per_atom": 4.06, "band_gap_eV": 0.0, "states_at_fermi_level_per_eV_per_atom": 0.37, "unenhanced_sommerfeld_coefficient_mJ_per_K2_per_mol_of_atoms": 0.87, "density_g_per_cm3": 6.68, "volume_Å3_per_atom": 20.34, "magnetic_order": "ferromagnetic", "kind_of_order_is_decided_in_this_method": false, "formation_energy_with_spin_orbit_eV_per_atom": -0.573, "band_gap_with_spin_orbit_eV": 0.0, "dimensions_of_bonding": 3, "is_polar": false, "nearest_neighbours_Å": {"Ti–Se": 2.69, "Sn–Sn": 2.76}, "neighbours": {"Ti": "5 Se (1 at 2.69 and 4 at 2.87 Å) and 4 Sn at 2.99 Å", "Sn": "4 Sn at 2.76 Å and 4 Ti at 2.99 Å", "Se": "5 Ti (1 at 2.69 and 4 at 2.87 Å) [SeTi₅ square pyramid]"}, "shortest_distances_of_other_pairs_Å": {"Ti–Ti": 3.9}, "lowest_mixture_of_other_formulas": [{"formula": "Ti3Se4", "space_group": "P6_3/m", "share_of_atoms": 0.583, "formation_energy_eV_per_atom": -1.366, "structure_is_from": "the Materials Project"}, {"formula": "Ti2Sn3", "space_group": "Cmce", "share_of_atoms": 0.208, "formation_energy_eV_per_atom": -0.303, "structure_is_from": "the Materials Project"}, {"formula": "Sn", "share_of_atoms": 0.208}], "energy_above_that_mixture_meV_per_atom": 287}, "notes_on_the_results": {"notes": ["Through its 5 Se, Ti shares edges with 8 Ti, and corners with 4 Ti (Ti–Se–Ti 148°). That count leaves out Sn.", "The formation energy is relative to ω-Ti (lower in r²SCAN than its usual form), grey Sn and trigonal Se.", "The magnetic order is undecided, since the lowest states are too close to rank with confidence. DFT often gives a metal weak moments that the real one lacks, so this one's may not be real.", "Its states at the Fermi level have no value with spin–orbit coupling, since the ground state and the further runs with it and without it don't all have the same net moment, which may or may not be the coupling's doing."]}, "run_times": {"relaxation_and_ground_state": ["The learned potential PET-MAD, first guess at the structure, which DFT may not use (6 atoms): 12 s on 4 vCPUs (AMD EPYC).", "r²SCAN single point, 17 runs: from 4 s (6 atoms, 294 k-points, light settings) to 19 s (6 atoms, 726 k-points, spin-polarised) on 4 vCPUs (AMD EPYC), summing to 3.1 min.", "r²SCAN single point, 2 runs (12 atoms, spin-polarised): 23 s (392 k-points) and 24 s (192 k-points, light settings) on 16 vCPUs (AMD EPYC).", "r²SCAN relaxation, 3 runs (6 atoms): from 6 s (144 k-points, 5 steps) to 9 s (294 k-points, 5 steps) on 4 vCPUs (AMD EPYC), summing to 24 s.", "r²SCAN relaxation (6 atoms, 294 k-points, spin-polarised, 5 steps): 9 s on 16 vCPUs (AMD EPYC).", "r²SCAN single point with band energies (6 atoms, 784 k-points, bands at 186 k-points, spin-polarised): 11 s on 16 vCPUs (AMD EPYC).", "r²SCAN single point with density of states, 2 runs (6 atoms, 144 k-points, 1,152-point k-mesh for the density of states, spin-polarised): 18 to 20 s each on 4 vCPUs (AMD EPYC).", "r²SCAN+SOC single point with density of states (6 atoms, 144 k-points, 1,152-point k-mesh for the density of states): 19 s on 16 vCPUs (AMD EPYC).", "Together these used 40 vCPU-minutes."]}}